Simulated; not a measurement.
{"formula": "SrCu3Fe4O12", "space_group": "Im-3", "property": "surface energy and work function", "of": {"face": "(1 1 0)", "terminations": ["2 O, with O at 0.29 Å beneath it as cut", "2 O, with Cu2Fe2O2 at 0.99 Å beneath it as cut"]}, "method": {"name": "r²SCAN on a slab", "program": "dft", "known_error": "In our r²SCAN tests on four faces of Fe and Ni, work functions were 0.25 to 1.0 eV too low, and Fe's mean surface energy matched measurement; other magnets' are untested."}, "notes": ["The slab was started in the crystal's magnetic order, and no other was tried at the face.", "The surface stress is rough: in our test on one face of a metal, it went from 0.8 to 1.9 N/m with the mesh and the thickness.", "The moments are sizes, for each element's outermost atoms, however deep those lie. Each is within a sphere whose radius is about 0.4 of its atom's shortest bond, so a change in that bond at the face changes the value by that alone.", "The cut breaks 10.7 Fe–O (1.93 Å), 8.0 Sr–O (2.60 Å) and 2.7 Cu–O (1.93 Å) bonds per nm², besides 8.0 Cu–O (2.71 Å) contacts, for the two new faces together.", "The slab's two sides differ, so its energy and stress are their means, and any pair of numbers is in the order of the terminations.", "The slab's atoms weren't shaken in DFT, so any distortion that orders the orbitals at the face may have been missed. In our tests with a U on six faces whose ions have a choice of orbitals, shaking lowered two surface energies, by 12 and 23%.", "The slab is bare and stoichiometric. A learned potential (PET-OMat) chose its cut and starting positions, from which r²SCAN relaxed it, with its middle held. A reconstruction may have been missed, and no other thickness was tried.", "The remaining notes are on the crystal's structure and ground state.", "r²SCAN binds monovalent Cu in oxides too weakly against divalent Cu and the metal, by about 0.1 eV for each Cu atom in our test against measurement. So it makes Cu₂O unstable against CuO and Cu, though the real one is stable.", "Without a U, r²SCAN can turn an insulating oxide or halide with moments into a metal.", "r²SCAN can give a metal moments that are too large, or that the real one lacks, and can choose the wrong order."], "caution": "Some of these results are doubtful; see the notes after them.", "values": {"mean_surface_energy_J_per_m2": 0.98, "work_function_eV": [5.53, 6.28], "mean_tensile_surface_stress_averaged_over_directions_N_per_m": 2.0, "outer_atoms_move_out_from_slab_middle_A": [{"O": -0.07}, {"O": -0.14}], "moment_within_spheres_of_topmost_atoms_μB": [{"Cu": 0.46, "Fe": 2.8}, {"Cu": 0.48, "Fe": 2.82}], "their_moment_within_spheres_in_the_crystal_μB": [{"Cu": 0.5, "Fe": 3.16}, {"Cu": 0.5, "Fe": 3.16}]}, "structure": {"cell": {"a": 7.28}, "sites": [["Sr", "2a", 0, 0, 0], ["Cu", "6b", 0, 0.5, 0.5], ["Fe", "8c", 0.25, 0.25, 0.25], ["O", "24g", 0, 0.1817, 0.3078]], "relaxed_in": "r²SCAN", "starting_structure": "a calculated one from the Materials Project", "slab": {"atoms": 40, "thickness_A": 10.3, "surface_cell": {"a": 6.3, "b": 6.3, "gamma": 109.5}}}, "ground_state": {"method": "r²SCAN", "program": "dft", "energy_above_hull_meV_per_atom": 11, "magnetic_order": "ferrimagnetic"}, "notes_on_the_results": {"notes": ["In r²SCAN+U (U = 2.5 eV on Fe) the crystal is a metal. Here it's relaxed and cut without the U, which our slabs keep only for closed shells, or for magnets with a clear gap. The slab's d or f electrons may still have settled in other orbitals than the crystal's, which isn't checked directly."]}, "run_times": {"this_property": ["The learned potential PET-OMat, first guess at the structure, which DFT may not use (20 atoms): 11 s on 4 vCPUs (AMD EPYC).", "The learned potential PET-OMat, screening and relaxations of candidate slabs, 4 runs: from 86 s (at most 96 atoms, 1 face) to 5.2 min (at most 137 atoms, 5 faces) on 16 vCPUs, summing to 13 min.", "r²SCAN relaxation in a fixed cell, 3 runs (spin-polarised, cell with vacuum): from 96 s (40 atoms, 36 k-points, 6 steps) to 25 min (80 atoms, 24 k-points, 9 steps) on 16 vCPUs, summing to 29 min.", "r²SCAN relaxation in a fixed cell (80 atoms, 24 k-points, spin-polarised, cell with vacuum, 7 steps): 18 s on one H100 GPU.", "r²SCAN single point, 5 runs (spin-polarised): from 2.1 min (20 atoms, 1,152 k-points) to 6.6 min (80 atoms, 54 k-points, cell with vacuum) on 16 vCPUs (AMD EPYC), summing to 17 min.", "r²SCAN single point, 2 runs (spin-polarised): 8 s (20 atoms, 1,053 k-points) and 19 s (80 atoms, 54 k-points, cell with vacuum) on one H100 GPU.", "Together these used 16 vCPU-hours and 44 s of an H100.", "These runs were for 4 cuts of its faces together."]}}